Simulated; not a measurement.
{"formula": "PuCoSn", "space_group": "P-62m", "property": "plasma frequency and Fermi velocity", "method": {"name": "r²SCAN", "program": "The DFT code and BoltzTraP2 26.3.1", "known_error": "In our tests on 28 metals, its plasma frequencies missed the measured ones by 13% in the median and were mostly too high, most of all in the magnets Fe and FeSn, at 1.7 and 2.6 times the measured."}, "notes": ["BoltzTraP2 interpolated the bands from 108 irreducible k-points. The sums over the Fermi surface are at 300 K, without spin–orbit coupling. The plasma frequency is Drude's, unscreened. All electrons are taken to have one mean free path λ, which isn't calculated. Correlations that make electrons heavier are left out.", "In reality an actinide's 5f bands are much changed by spin–orbit coupling and by correlation, which are left out, so these figures are only a rough guide wherever those bands reach the Fermi level.", "These are the figures of the magnetic order that is given, and can change much with that order.", "The remaining notes are on the crystal's structure and ground state.", "r²SCAN puts the magnetic metals Cr, Fe and Co too low in energy beside many of their compounds, so one that has been made can seem unstable, most of all where that element is among its competing phases.", "A partly filled 5f shell has several states in r²SCAN, and a calculation can end in one that is up to 0.1 eV per atom above the lowest, with another gap and another ranking of the magnetic orders. In our tests, r²SCAN's volumes for metals with moments on plutonium ran from 6% too small to 10% too large.", "The ground state's moments on plutonium are the spins alone, without the orbital moments that spin–orbit coupling brings. The real moments on plutonium, and their order, may be quite different, and in many such metals they vanish.", "DFT can miss strong correlation in the 5f bands of plutonium, so the real states at the Fermi level may be quite different.", "r²SCAN can give a metal moments that are too large, or that the real one lacks, and can choose the wrong order."], "caution": "The crystal's structure or ground state is in some doubt; see the notes after the results.", "values": {"plasma_frequency_eV": 1.92, "rms_fermi_velocity_1e5_m_per_s": 1.49, "resistivity_times_mean_free_path_1e-16_ohm_m2": 29.1, "lowest_plasma_frequency_eV": 1.83, "highest_plasma_frequency_eV": 2.08, "resistivity_times_mean_free_path_along_best_axis_1e-16_ohm_m2": 21.6, "resistivity_times_mean_free_path_along_worst_axis_1e-16_ohm_m2": 35.3, "spin_polarisation_of_current_percent": -55}, "structure": {"cell": {"a": 7.353, "c": 3.878}, "sites": [["Pu", "3f", 0.414, 0, 0], ["Co", "1a", 0, 0, 0], ["Co", "2d", "1/3", "2/3", 0.5], ["Sn", "3g", 0.7517, 0, 0.5]], "relaxed_in": "r²SCAN", "starting_structure": "a calculated one from the Open Quantum Materials Database"}, "ground_state": {"method": "r²SCAN", "program": "dft", "energy_above_hull_meV_per_atom": 98, "magnetic_order": "ferrimagnetic"}, "notes_on_the_results": {"notes": ["The plasma frequency is 1.83 eV in the ab plane and 2.08 along c, with a root mean square of 1.92.", "The resistivity times λ is 35.3 × 10⁻¹⁶ Ω m² in the ab plane and 21.6 along c, with a harmonic mean of 29.1.", "The mean plasma frequency is 0.91 eV for the majority spin and 1.69 eV for the minority spin, which add in squares. In these sums the two spins have 1.12 and 0.16 states per eV and atom, with root-mean-square velocities of 0.76 and 3.67 × 10⁵ m/s. With one relaxation time, the current's spin polarisation is 55%, in favour of the minority spin.", "The remaining notes are on the crystal's structure and ground state.", "The search of magnetic orders also led to another form, with space group Amm2 and 20.22 Å³ per atom, which is 12 meV per atom lower, and which the energy above the hull doesn't count.", "Spin–orbit coupling takes the ground state's density of states at the Fermi level from 1.18 to 0.85 per eV per atom. So large a change may come from a sharp peak, and is then unreliable."]}, "run_times": {"this_property": ["r²SCAN single point with band energies, 3 runs (9 atoms, 637 k-points, spin-polarised): from 1.9 min (bands at 108 k-points) to 3.4 min (bands at 320 k-points) on 16 vCPUs (Intel Xeon), summing to 7.6 min.", "BoltzTraP2, band interpolation and Boltzmann transport, 2 runs (9 atoms): 5 s (18 bands, 108 irreducible k-points) and 6 s (16 bands, 56 irreducible k-points) on 4 vCPUs (AMD EPYC).", "Together these used 2.0 vCPU-hours."]}}